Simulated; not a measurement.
{"formula": "SrZnBr4", "space_group": "I4_1/a", "property": "relaxed structure and formation energy", "method": {"name": "r²SCAN+rVV10", "program": "dft"}, "notes": ["A learned potential took the relaxation's first steps, and DFT finished it. No distortion of lower symmetry was looked for, except any that an order of spins or orbitals brings, so the crystal may be unstable against one.", "The hull is built from a list of measured and predicted phases of these elements, in the same method. Most of those were relaxed by a learned potential and then loosely by DFT, which in a few left the potential's cell as it was.", "The formation energy is relative to fcc Sr (ferromagnetic in r²SCAN+rVV10, unlike the real metal; the moments lower that metal by about 8 meV per Sr atom), hcp Zn and solid Br₂.", "The gap of a halide in r²SCAN+rVV10 is typically 25 to 35% too narrow, by our tests."], "structure": {"origin_choice": 2, "cell": {"a": 6.832, "c": 15.165}, "sites": [["Sr", "4a", 0, 0.25, 0.125], ["Zn", "4b", 0, 0.25, 0.625], ["Br", "16f", 0.1596, 0.0084, 0.2927]], "relaxed_in": "r²SCAN+rVV10", "before_relaxation": {"source": "a calculated one, made by putting other elements into a structure from the Materials Project or the Crystallography Open Database and relaxing it with the learned potential PET-OMat", "space_group": "I4_1/a", "origin_choice": 2, "cell": {"a": 6.958, "c": 15.49}, "sites": [["Sr", "4a", 0, 0.25, 0.125], ["Zn", "4b", 0, 0.25, 0.625], ["Br", "16f", 0.159, 0.0105, 0.2948]]}}, "values": {"formation_energy_eV_per_atom": -1.707, "energy_above_hull_meV_per_atom": 13, "cohesive_energy_eV_per_atom": 3.3, "band_gap_eV": 4.04, "gap_is_direct": true, "least_direct_gap_eV": 4.04, "density_g_per_cm3": 4.43, "volume_Å3_per_atom": 29.5, "magnetic_order": "none", "dimensions_of_bonding": 3, "is_polar": false, "nearest_neighbours_Å": {"Zn–Br": 2.42, "Sr–Br": 3.11}, "neighbours": {"Sr": "8 Br (4 at 3.11 and 4 at 3.22 Å) [SrBr₈ triangular dodecahedron]", "Zn": "4 Br at 2.42 Å [ZnBr₄ tetrahedron, angles 105 to 118°]", "Br": "1 Zn at 2.42 Å and 2 Sr at 3.11 and 3.22 Å"}, "lowest_mixture_of_other_formulas": [{"formula": "SrBr2", "space_group": "P4/n", "share_of_atoms": 0.5, "formation_energy_eV_per_atom": -2.424, "structure_is_from": "the Materials Project"}, {"formula": "ZnBr2", "space_group": "I4_1/acd", "share_of_atoms": 0.5, "formation_energy_eV_per_atom": -1.011, "structure_is_from": "the Materials Project"}], "energy_above_that_mixture_meV_per_atom": 11}, "notes_on_the_results": {"notes": ["Through its 8 Br, Sr shares edges with 4 Sr, and corners with 8 Zn. Through its 4 Br, Zn shares corners with 8 Sr.", "The crystal lies 13 meV per atom above another structure of this formula, one built by analogy with a form of BaZnCl₄, in space group Pnna. That structure has a formation energy of −1.720 eV per atom and 30.0 Å³ per atom, and is listed with 24 atoms in its primitive cell. On its own mesh of k-points, that structure's gap is 4.3 eV in r²SCAN+rVV10.", "The relaxed crystal is itself among the listed phases, one built by analogy with a form of SrZnCl₄.", "No moments survive from a start with parallel spins.", "The band gap is direct, at Γ."], "on_the_method": {"known_error": "On compounds with a large volume per atom in our tests, it missed measured formation enthalpies by 0.06 eV per atom and volumes by 1.7% on average. Its competing phases and elements may have used any of our builds. Put on one zero, their energies agreed within 0.13 meV per atom in nine of ten, but about one magnetic run in fifty ended in another state."}}, "run_times": {"relaxation_and_ground_state": ["The learned potential PET-MAD, first guess at the structure, which DFT may not use (12 atoms): 13 s on 4 vCPUs (Intel Xeon).", "r²SCAN+rVV10 single point, 2 runs (12 atoms): 15 s (128 k-points) and 17 s (32 k-points, spin-polarised) on 4 vCPUs (Intel Xeon).", "r²SCAN+rVV10 relaxation (12 atoms, 32 k-points, 5 steps): 6 s on 16 vCPUs (Intel Xeon).", "r²SCAN+rVV10 single point with band energies (12 atoms, 32 k-points, bands at 34 k-points): 5 s on 16 vCPUs (AMD EPYC).", "r²SCAN+rVV10 single point with band energies (12 atoms, 32 k-points, bands at 3 k-points): 9 s on 4 vCPUs (Intel Xeon).", "Together these used 6.5 vCPU-minutes."]}}